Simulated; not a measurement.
{"formula": "C6H6CuN8O4", "space_group": "P2_1/c", "property": "effective masses", "method": {"name": "r²SCAN+rVV10 without spin–orbit coupling or phonons, as the bare bands' conductivity masses, averaged over each edge's carriers at 300 K", "program": "The DFT code and BoltzTraP2 26.3.1", "known_error": "We have no test on magnets or on bands as narrow as its electrons' and holes', whose masses depend strongly on the functional, and whose real carriers often hop as small polarons."}, "notes": ["A carrier's mass is the harmonic mean over directions.", "The distance to the next band is the least at one k-point, among the states within 0.1 eV of the edge.", "A density-of-states mass is that of one band with both spins which would hold as many carriers.", "The moments are held in their order, which a real crystal may have lost at 300 K. Another order, even of nearly the same energy, can halve or double a heavy mass.", "Values are capped at 50 mₑ. A heavier mass is only rough, and the interpolation's noise can make it far too light.", "Coordinates of k are in the reciprocal axes of the conventional cell.", "The remaining notes are on the crystal's structure and ground state.", "Without a U, the gap in r²SCAN+rVV10 of a compound with moments on an open d shell can be several times too narrow.", "r²SCAN+rVV10 can choose the wrong magnetic order, or give one to a crystal that really has none."], "caution": "Some of these results are doubtful; see the notes after them.", "values": {"electron_mass_mₑ": "over 50", "electron_masses_by_direction_mₑ": {"at 24° from [101]": 42, "along b": "over 50", "at 13° from [10−1]": "over 50"}, "electron_mass_within_layers_mₑ": 49, "electron_density_of_states_mass_mₑ": 15, "effective_density_of_conduction_states_at_300_K_per_cm3": 1.5e+21, "conduction_bottom_at": "Γ", "distance_to_the_next_conduction_band_of_its_spin_eV": 0.0, "distance_to_the_conduction_bottom_of_the_other_spin_eV": 1.55, "hole_mass_mₑ": "over 50", "hole_masses_by_direction_mₑ": {"at 19° from [101]": "over 50", "at 17° from [10−1]": "over 50", "along b": "over 50"}, "hole_mass_within_layers_mₑ": "over 50", "hole_density_of_states_mass_mₑ": 18, "effective_density_of_valence_states_at_300_K_per_cm3": 1.8e+21, "valence_top_at": "zone-boundary point k = (0.5, 0.5, −0.5)", "distance_to_the_next_valence_band_of_its_spin_eV": 0.0, "distance_to_the_valence_top_of_the_other_spin_eV": 0.55}, "structure": {"cell": {"a": 4.682, "b": 11.796, "c": 9.11, "beta": 101.73}, "sites": [["Cu", "2a", 0, 0, 0], ["C", "4e", 0.1835, 0.2188, 0.0435], ["C", "4e", 0.3212, 0.1718, 0.4986], ["C", "4e", 0.3282, 0.6119, 0.7704], ["O", "4e", 0.0827, 0.2154, 0.1582], ["O", "4e", 0.1822, 0.1385, 0.9498], ["N", "4e", 0.2768, 0.0108, 0.6654], ["N", "4e", 0.3237, 0.5303, 0.6709], ["N", "4e", 0.4271, 0.1001, 0.6273], ["N", "4e", 0.4294, 0.5309, 0.2868], ["H", "4e", 0.1612, 0.6752, 0.7738], ["H", "4e", 0.1579, 0.1246, 0.4194], ["H", "4e", 0.5019, 0.1917, 0.4443]], "relaxed_in": "r²SCAN+rVV10", "starting_structure": "a measured one from the Crystallography Open Database"}, "ground_state": {"method": "r²SCAN+rVV10", "program": "dft", "energy_above_hull_meV_per_atom": 303, "magnetic_order": "ferromagnetic", "kind_of_order_is_decided_in_this_method": false}, "notes_on_the_results": {"notes": ["Electrons, whose edge lies at Γ: 41.5 mₑ at 24° from [101], 61 along b and 560 at 13° from [10−1], with a harmonic mean of 71. Within the layers the mass runs from 41.5 mₑ at 22° from [101] to 61 along b, with a harmonic mean of 49.3, or 45.4 with the heavier counted as 50. Their density-of-states mass, that of one band with both spins which would hold as many carriers as all their valleys do, is 15.0 mₑ. At the edge's own wavevector, the next band of its spin lies 0.05 eV higher. Among the states within 0.1 eV of the edge, that vertical distance falls to zero. The other spin's edge lies about 1.55 eV higher.", "Holes, whose edge lies at the zone-boundary point k = (0.5, 0.5, −0.5): 66 mₑ at 19° from [101], 200 at 17° from [10−1] and 290 along b, with a harmonic mean of 130. Within the layers the mass runs from 66 mₑ at 22° from [101] to 290 along b, with a harmonic mean of 110. Their density-of-states mass, that of one band with both spins which would hold as many carriers as all their valleys do, is 17.5 mₑ. Two bands of one spin meet at the edge. The other spin's edge lies about 0.55 eV lower.", "HSE06 puts the valence top at zone-boundary point k = (0.5, 0, 0), so the holes' masses may differ from these.", "The gap of these bands, 1.90 eV, is well under HSE06's, 4.23, but HSE06 can overstate the gaps of such compounds, so either may be the nearer.", "The interpolation failed our checks on a uniform k-mesh of 108 points, so these masses are from one of 312, with any finer points near the band edges.", "The remaining notes are on the crystal's structure and ground state.", "Its volume ends 6% smaller than in the measured structure from which it began. The calculation leaves out thermal and zero-point expansion.", "The magnetic order is undecided, since the lowest states are too close to rank with confidence."]}, "run_times": {"this_property": ["r²SCAN+rVV10 single point with band energies, 11 runs (50 atoms, 96 k-points, spin-polarised): from 30 s (bands at 1 k-point) to 2.9 min (bands at 320 k-points) on 16 vCPUs (AMD EPYC), summing to 17 min.", "BoltzTraP2, band interpolation and Boltzmann transport, 2 runs (50 atoms, 4 bands): 2 s (42 irreducible k-points) and 5 s (285 irreducible k-points) on 4 vCPUs (AMD EPYC).", "Together these used 4.4 vCPU-hours."]}}